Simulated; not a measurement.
{"formula": "GdFeO3", "space_group": "Pnma", "property": "the optical frequencies, with the atoms that move in each", "method": {"name": "lattice dynamics at Γ, starting from the crystal as relaxed in RPBE", "program": "our DFT code", "run_in": "RPBE", "as_run": ["Our DFT code calculated the vibrations at Γ by perturbation theory in RPBE, for the relaxed crystal, in its magnetic order and averaged over that order's domains."], "in_general": "The harmonic frequencies at the zone centre of the primitive cell are calculated in the ground state's own method and magnetic order, for a metal or an insulator. They leave out the longitudinal shift, anharmonicity and the rest of the zone, so they can't show that a crystal is stable. Against 15 or more crystals' measurements, r²SCAN's and HSE06's highest frequency was typically 2 or 3% off, more if soft. Our DFT code gives the force constants, or VASP the forces on displaced atoms, from which our own scripts take them. The scripts impose the crystal's symmetry and the acoustic sum rule, and find the modes."}, "notes": ["Our DFT code calculated the vibrations at Γ by perturbation theory in RPBE, for the relaxed crystal, in its magnetic order and averaged over that order's domains."], "structure": {"cell": {"a": 5.721, "b": 7.792, "c": 5.406}, "sites": [["Gd", "4c", 0.0673, 0.25, 0.4817], ["Fe", "4a", 0, 0, 0], ["O", "4c", 0.4629, 0.25, 0.6076], ["O", "8d", 0.1963, 0.5558, 0.6973]], "relaxed_in": "RPBE", "starting_structure": "a measured one from the Crystallography Open Database"}, "values": {"lowest_optical_vibration_at_Γ_in_cm⁻¹": 66, "highest_vibration_at_Γ_without_the_longitudinal_shift_in_cm⁻¹": 531}, "notes_on_the_results": {"notes": ["Optical vibrations at Γ in cm⁻¹, each with the element that has the largest share of its kinetic energy: 66 (82% Gd), 77 (77% Gd), 82 (72% Gd), 96 (98% Gd), 99 (98% Gd), 107 (95% Gd), 120 (46% Fe), 121 (90% Gd), 129 (87% Gd), 131 (53% Fe), 136 (67% Fe), 142 (98% Gd), 150 (92% Fe), 150 (35% Gd), 150 (79% Fe), 168 (54% Fe), 181 (71% O), 184 (57% O), 188 (83% Fe), 224 (92% O), 227 (90% O), 237 (62% Fe), 238 (70% Fe), 258 (75% Fe), 262 (46% Fe), 263 (74% Fe), 264 (72% O), 271 (98% O), 283 (96% O), 287 (99% O), 294 (45% Fe), 294 (87% O), 297 (61% O), 298 (99% O), 299 (62% O), 311 (100% O), 314 (99% O), 315 (100% O), 326 (98% O), 340 (84% O), 367 (99% O), 368 (87% O), 399 (98% O), 416 (100% O), 422 (99% O), 434 (99% O), 437 (100% O), 447 (98% O), 449 (99% O), 454 (99% O), 455 (98% O), 479 (86% O), 484 (97% O), 489 (97% O), 490 (100% O), 509 (100% O), 531 (100% O). In a polar crystal these are the transverse frequencies.", "Each element's frequency in cm⁻¹, if one of its atoms moved in every primitive cell, all in step, with the other atoms held, as a root mean square over sites and directions: Gd 128, Fe 214 and O 363. The root mean square of all the frequencies at Γ, with the three acoustic ones as zero, is 302 cm⁻¹."]}, "run_times": {"this_calculation": ["Our DFT code, RPBE DFPT Γ-point phonons with their ground state (20 atoms, 180 k-points, spin-polarised): 80 min on 16 vCPUs (AMD EPYC)."]}}